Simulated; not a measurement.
{"series": "Loss of Br from GeBrₙ as a radical, in the gas", "what_changes": "the number of ligands, n", "about": "These values are gathered from the members' own records, and the series may have further members that aren't given here. A pair of members is compared in the methods that have both. The methods disagree on it if two put it in opposite orders, each by more than any stated margin, and it's otherwise too close to tell if one is within that margin. Signs are counted likewise. A percentage is null where the mean size is within the margin. Agreement between methods doesn't show that they're right.", "quantities": [{"quantity": "the reaction's enthalpy at 298 K, in kJ/mol", "methods_and_checks": ["Single points, in Gaussian bases, on PBE0-D3(BJ) structures, with shared vibrational and spin–orbit terms. CCSD(T) is in a triple-zeta basis, with MP2's correction to quadruple zeta. A member may never have been made. The check that follows covers only the members that are marked as within it. On 36 measured main-group bond enthalpies (nearly all to H, halogens or alkyls, and none of them to Ga or In), ωB97M-V is off by a mean of 10 kJ/mol (3.1%), and passes the marks that were set beforehand."], "members": [{"member": "GeBr4", "note": "It's within the check.", "ωB97M-V": 285.8, "PBE0-D3(BJ)": 291.0, "r²SCAN-D4": 287.0, "ωB97M(2)": 303.5, "CCSD(T)": 302.7}, {"member": "GeBr3", "note": "It's within the check.", "ωB97M-V": 132.3, "PBE0-D3(BJ)": 154.9, "r²SCAN-D4": 163.3, "ωB97M(2)": 139.4, "CCSD(T)": 132.0}, {"member": "GeBr2", "note": "It's within the check.", "ωB97M-V": 321.2, "PBE0-D3(BJ)": 334.6, "r²SCAN-D4": 339.1, "ωB97M(2)": 332.6, "CCSD(T)": 327.3}, {"member": "GeBr", "note": "It's within the check.", "ωB97M-V": 324.7, "PBE0-D3(BJ)": 339.2, "r²SCAN-D4": 346.5, "ωB97M(2)": 332.1, "CCSD(T)": 326.5}], "agreement": {"margin": 4.0, "all methods": {"on_each_member's_sign": {"agree": 4, "disagree": 0}, "on_each_pair's_order": {"agree": 5, "disagree": 0, "too_close_to_tell": 1}}, "PBE0-D3(BJ) against ωB97M-V": {"on_each_member's_sign": {"agree": 4, "disagree": 0}, "on_each_pair's_order": {"agree": 5, "disagree": 0, "too_close_to_tell": 1}, "mean_difference": 13.9, "mean_absolute_difference_as_percent_of_the_mean_size": 5.2, "mean_absolute_difference_in_changes_between_members_as_percent_of_their_mean_size": 8.7}, "r²SCAN-D4 against ωB97M-V": {"on_each_member's_sign": {"agree": 4, "disagree": 0}, "on_each_pair's_order": {"agree": 5, "disagree": 0, "too_close_to_tell": 1}, "mean_difference": 18.0, "mean_absolute_difference_as_percent_of_the_mean_size": 6.8, "mean_absolute_difference_in_changes_between_members_as_percent_of_their_mean_size": 15.2}, "ωB97M(2) against ωB97M-V": {"on_each_member's_sign": {"agree": 4, "disagree": 0}, "on_each_pair's_order": {"agree": 5, "disagree": 0, "too_close_to_tell": 1}, "mean_difference": 10.9, "mean_absolute_difference_as_percent_of_the_mean_size": 4.1, "mean_absolute_difference_in_changes_between_members_as_percent_of_their_mean_size": 5.8}, "CCSD(T) against ωB97M-V": {"on_each_member's_sign": {"agree": 4, "disagree": 0}, "on_each_pair's_order": {"agree": 5, "disagree": 0, "too_close_to_tell": 1}, "mean_difference": 6.12, "mean_absolute_difference_as_percent_of_the_mean_size": 2.4, "mean_absolute_difference_in_changes_between_members_as_percent_of_their_mean_size": 9.1}}}, {"quantity": "the length of the bond that breaks, in Å", "methods_and_checks": ["Relaxed in PBE0-D3(BJ), in the DFT code. On 33 measured gas-phase bond lengths, PBE0-D3(BJ) is off by a mean of 0.009 Å (0.5%), and passes the marks that were set beforehand."], "members": [{"member": "GeBr4", "PBE0-D3(BJ)": 2.276}, {"member": "GeBr3", "PBE0-D3(BJ)": 2.312}, {"member": "GeBr2", "PBE0-D3(BJ)": 2.337}, {"member": "GeBr", "PBE0-D3(BJ)": 2.321}]}]}